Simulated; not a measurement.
{"formula": "LaPdIn2", "space_group": "Cmcm", "property": "Bader charges", "method": {"name": "r²SCAN, with Bader's analysis of the density", "program": "our DFT code", "known_error": "In our tests on over 100 crystals, our DFT code's and VASP's mean charges of an element differed by 0.01 e in the median, and by about 0.3 e at most, in perchlorates, where our DFT code's match a calculation with all the electrons."}, "notes": ["A Bader charge is not an oxidation state: in a salt it's usually smaller, and in an alloy it also counts how the atoms share the space.", "Our own script averages the atoms' charges, and gives any maximum of the density on a bond between two like atoms of a non-metal or metalloid to those atoms.", "Electrons between the atoms, as in an electride, count as an atom's unless the density has a maximum there."], "caution": "The crystal's structure or ground state is in some doubt; see the notes after the results.", "structure": {"cell": {"a": 4.669, "b": 10.879, "c": 7.518}, "sites": [["La", "4c", 0, 0.0753, 0.25], ["Pd", "4c", 0, 0.7934, 0.25], ["In", "8f", 0, 0.3596, 0.0515]], "relaxed_in": "r²SCAN", "starting_structure": "a measured one from the Crystallography Open Database"}, "values": {"mean_charges_e": {"La": 1.42, "Pd": -1.1, "In": -0.16}, "mean_basin_volumes_Å3": {"La": 23.6, "Pd": 23.5, "In": 24.2}}, "ground_state": {"method": "r²SCAN", "program": "our DFT code", "energy_above_hull_meV_per_atom": 4, "magnetic_order": "none"}, "notes_on_the_results": {"notes": ["The remaining notes are on the crystal's structure and ground state.", "Learned potentials relaxed some other structures of this formula and put them higher, and DFT didn't calculate them, so one may still be lower."]}, "run_times": {"this_property": ["Our DFT code, r²SCAN single point with Bader charges (8 atoms, 540 k-points): 22 s on 4 vCPUs (AMD EPYC)."]}}